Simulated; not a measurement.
{"material": "Nb(110) on Ta₂C(0001) (anti-CdI₂ structure)", "family": "metal films on conducting carbides and nitrides", "design": {"metal": "Nb(110)", "substrate": "Ta2C(0001)"}, "interface": "Nb(110) on Ta₂C(0001) (anti-CdI₂ structure)", "metal_structure": "bcc", "model": "A clean film on a clean face, at 0 K. It is strained to a common cell with at least six of its atoms to a layer, and never to a smaller one or a multiple of that, even where the two lattices match, so it usually meets the face at many different sites. The work of adhesion is the work to part them, or twice the metal's surface energy if that is less. The contact angle follows from it by the Young–Dupré equation.", "method": "r²SCAN+rVV10 with PAW at 450 eV, in the DFT code. The learned potential PET-MAD searched for the face's reconstruction and the film's placing, and DFT relaxed the lowest that it found, with the ceramic's lower half held and the film's outer layers rigid. There is no dipole correction. Each material's crystal and surface energy, and an insulator's band edges, were calculated once beforehand, and aren't among this design's timed runs.", "check_against_measurements": {"summary": "The work of adhesion was compared with published wetting, mostly read at second hand (Samsonov 1980, Xiao 1996, Nicholas 1998, Frage 2002, and others). Nearly all is of liquid drops, whose works were divided by 0.78, the median ratio of the liquids' measured tensions to the calculated surface energies. Only six pairs on these crystals were scored, too few for a verdict. Changes between Ag, Cu, Co and Ni on TiN were 0.89 J/m² off, against 1.68 for predicting none. The one change of substrate was 2.7 J/m² off, against a single doubtful angle for Co on ZrN, so the least change is supported only for a change of metal. On TiN and TiC, Ag, Cu, Co and Sn came out 0.5 to 1.2 J/m² too high. Pairs that reacted in the laboratory or were disputed were left out, though some are allowed here, such as Co on TiC. The angle was not scored, and the height is unchecked. Those six are all on the rock salt structure. Two that were found later, Cu on Mo₂C and Ag on Ti₂SnC, were missed by 0.1 and 0.2 J/m². The second was calculated to wet fully, so its value is just twice silver's surface energy. The other structures are unchecked, as are films of Sb, Bi and compounds.", "properties": {"work of adhesion": {"bar": "missed, with an error in a change of 1.30 J/m² where at most 0.45 was allowed, on 4 independent changes where 8 were needed", "least_change_taken_as_resolved": "1.5 J/m²"}}}, "work_of_adhesion_J_per_m2": 4.96, "work_to_part_J_per_m2": 5.42, "work_to_part_before_sides_relax_J_per_m2": 5.56, "work_to_part_by_PET_MAD_J_per_m2": 4.99, "given_back_as_sides_relax_J_per_m2": {"film": 0.08, "ceramic": 0.06}, "contact_angle_degrees": 0, "metal_surface_energy_J_per_m2": 2.48, "ceramic_surface_energy_mean_of_both_faces_J_per_m2": 3.41, "first_layer_above_highest_ceramic_atom_angstrom": 2.44, "first_layer_to_nearest_ceramic_atom": {"Nb–Ta": {"least_angstrom": 2.84, "mean_angstrom": 2.87, "film_atoms": 11, "film_atoms_near_the_least": 11, "near_means_within_angstrom": 0.35}, "Nb–C": {"least_angstrom": 3.76, "mean_angstrom": 3.86, "film_atoms": 11, "film_atoms_near_the_least": 11, "near_means_within_angstrom": 0.35}}, "in_the_top_angstrom_of_a_cell_of_the_bare_face": "1 Ta", "area_angstrom2": 83.4, "film_principal_strains": [0.0037, -0.0166], "angle_as_laid_between_film_shortest_in_plane_bond_and_face_shortest_repeat_degrees": 0.0, "k_mesh": [5, 2, 1], "crystals": ["Ta₂C is indexed in P-3m1, with a = 3.103 Å, c = 4.933 Å, as DFT relaxed it. It started from the Crystallography Open Database's entry 8101059, which PET-MAD relaxed first."], "structure_relaxed_by_PET_MAD": {"cell_angstrom": [[-4.654, 2.687, 0.0], [-7.757, -13.436, 0.0], [0.0, 0.0, 27.989]], "elements": ["Ta", "Ta", "Ta", "Ta", "Ta", "Ta", "Ta", "Ta", "Ta", "Ta", "C", "C", "C", "C", "C", "C", "C", "C", "C", "C", "Ta", "Ta", "Ta", "Ta", "Ta", "Ta", "Ta", "Ta", "Ta", "Ta", "Ta", "Ta", "Ta", "Ta", "Ta", "Ta", "Ta", "Ta", "Ta", "Ta", "C", "C", "C", "C", "C", "C", "C", "C", "C", "C", "Ta", "Ta", "Ta", "Ta", "Ta", "Ta", "Ta", "Ta", "Ta", "Ta", "Nb", "Nb", "Nb", "Nb", "Nb", "Nb", "Nb", "Nb", "Nb", "Nb", "Nb", "Nb", "Nb", "Nb", "Nb", "Nb", "Nb", "Nb", "Nb", "Nb", "Nb", "Nb", "Nb", "Nb", "Nb", "Nb", "Nb", "Nb", "Nb", "Nb", "Nb", "Nb", "Nb", "Nb", "Nb", "Nb", "Nb", "Nb", "Nb", "Nb", "Nb", "Nb", "Nb", "Nb"], "positions_angstrom": [[-7.756, -9.854, 5.5], [-10.858, -9.854, 5.5], [-6.204, -7.166, 5.5], [-9.307, -7.166, 5.5], [-4.653, -4.479, 5.5], [-7.756, -4.479, 5.5], [-3.101, -1.792, 5.5], [-6.204, -1.792, 5.5], [-1.55, 0.895, 5.5], [-4.653, 0.895, 5.5], [-10.859, -8.062, 6.71], [-9.308, -10.749, 6.71], [-9.308, -5.375, 6.71], [-7.756, -8.062, 6.71], [-7.756, -2.688, 6.71], [-6.205, -5.375, 6.71], [-6.205, -0.0, 6.71], [-4.654, -2.688, 6.71], [-4.654, 2.687, 6.71], [-3.102, -0.0, 6.71], [-9.308, -8.957, 7.956], [-7.757, -11.644, 7.956], [-7.757, -6.27, 7.956], [-6.206, -8.957, 7.956], [-6.206, -3.583, 7.956], [-4.654, -6.27, 7.956], [-4.654, -0.896, 7.956], [-3.103, -3.583, 7.956], [-3.103, 1.791, 7.956], [-1.551, -0.896, 7.956], [-7.772, -9.841, 10.384], [-10.86, -9.852, 10.381], [-6.235, -7.146, 10.4], [-9.335, -7.147, 10.391], [-4.653, -4.481, 10.408], [-7.776, -4.466, 10.408], [-3.074, -1.815, 10.402], [-6.186, -1.809, 10.406], [-1.536, 0.884, 10.383], [-4.627, 0.874, 10.392], [-6.218, -10.739, 11.626], [-9.297, -10.748, 11.627], [-4.694, -8.042, 11.639], [-7.788, -8.044, 11.632], [-3.115, -5.366, 11.659], [-6.24, -5.357, 11.648], [-1.502, -2.704, 11.67], [-4.631, -2.695, 11.672], [0.034, -0.009, 11.637], [-3.052, -0.016, 11.654], [-9.325, -8.951, 12.898], [-7.735, -11.639, 12.898], [-7.831, -6.256, 12.912], [-6.257, -8.948, 12.903], [-6.224, -3.567, 12.91], [-4.72, -6.251, 12.909], [-4.567, -0.896, 12.923], [-3.054, -3.574, 12.918], [-3.045, 1.796, 12.904], [-1.468, -0.895, 12.915], [-13.109, -7.553, 15.326], [-10.197, -7.6, 15.336], [-11.983, -4.958, 15.364], [-14.29, -10.156, 15.342], [-11.381, -10.194, 15.329], [-15.316, -12.828, 15.388], [-12.501, -12.818, 15.369], [-16.138, -15.648, 15.381], [-18.08, -12.886, 15.37], [-16.927, -18.417, 15.403], [-18.833, -15.715, 15.422], [-14.042, -6.218, 17.746], [-11.2, -6.232, 17.754], [-8.372, -6.235, 17.77], [-15.088, -8.864, 17.74], [-12.238, -8.883, 17.741], [-16.1, -11.542, 17.762], [-13.275, -11.54, 17.748], [-17.043, -14.253, 17.793], [-14.252, -14.242, 17.777], [-17.969, -16.973, 17.786], [-15.175, -16.953, 17.796], [-13.15, -7.543, 20.159], [-10.33, -7.543, 20.159], [-12.163, -4.856, 20.159], [-14.138, -10.23, 20.159], [-11.317, -10.23, 20.159], [-15.125, -12.917, 20.159], [-12.304, -12.917, 20.159], [-16.112, -15.604, 20.159], [-17.946, -12.917, 20.159], [-17.099, -18.291, 20.159], [-18.933, -15.604, 20.159], [-14.067, -6.199, 22.489], [-11.246, -6.199, 22.489], [-8.426, -6.199, 22.489], [-15.054, -8.886, 22.489], [-12.234, -8.886, 22.489], [-16.042, -11.574, 22.489], [-13.221, -11.574, 22.489], [-17.029, -14.261, 22.489], [-14.208, -14.261, 22.489], [-18.016, -16.948, 22.489], [-15.195, -16.948, 22.489]]}, "structure_relaxed_by_DFT": {"cell_angstrom": [[-4.654, 2.687, 0.0], [-7.757, -13.436, 0.0], [0.0, 0.0, 27.989]], "elements": ["Ta", "Ta", "Ta", "Ta", "Ta", "Ta", "Ta", "Ta", "Ta", "Ta", "C", "C", "C", "C", "C", "C", "C", "C", "C", "C", "Ta", "Ta", "Ta", "Ta", "Ta", "Ta", "Ta", "Ta", "Ta", "Ta", "Ta", "Ta", "Ta", "Ta", "Ta", "Ta", "Ta", "Ta", "Ta", "Ta", "C", "C", "C", "C", "C", "C", "C", "C", "C", "C", "Ta", "Ta", "Ta", "Ta", "Ta", "Ta", "Ta", "Ta", "Ta", "Ta", "Nb", "Nb", "Nb", "Nb", "Nb", "Nb", "Nb", "Nb", "Nb", "Nb", "Nb", "Nb", "Nb", "Nb", "Nb", "Nb", "Nb", "Nb", "Nb", "Nb", "Nb", "Nb", "Nb", "Nb", "Nb", "Nb", "Nb", "Nb", "Nb", "Nb", "Nb", "Nb", "Nb", "Nb", "Nb", "Nb", "Nb", "Nb", "Nb", "Nb", "Nb", "Nb", "Nb", "Nb"], "positions_angstrom": [[-7.756, -9.854, 5.5], [-10.858, -9.854, 5.5], [-6.204, -7.166, 5.5], [-9.307, -7.166, 5.5], [-4.653, -4.479, 5.5], [-7.756, -4.479, 5.5], [-3.101, -1.792, 5.5], [-6.204, -1.792, 5.5], [-1.55, 0.895, 5.5], [-4.653, 0.895, 5.5], [-10.859, -8.062, 6.71], [-9.308, -10.749, 6.71], [-9.308, -5.375, 6.71], [-7.756, -8.062, 6.71], [-7.756, -2.688, 6.71], [-6.205, -5.375, 6.71], [-6.205, -0.0, 6.71], [-4.654, -2.688, 6.71], [-4.654, 2.687, 6.71], [-3.102, -0.0, 6.71], [-9.308, -8.957, 7.956], [-7.757, -11.644, 7.956], [-7.757, -6.27, 7.956], [-6.206, -8.957, 7.956], [-6.206, -3.583, 7.956], [-4.654, -6.27, 7.956], [-4.654, -0.896, 7.956], [-3.103, -3.583, 7.956], [-3.103, 1.791, 7.956], [-1.551, -0.896, 7.956], [-7.776, -9.854, 10.411], [-10.863, -9.859, 10.406], [-6.24, -7.168, 10.433], [-9.339, -7.165, 10.422], [-4.665, -4.496, 10.427], [-7.784, -4.488, 10.435], [-3.083, -1.813, 10.414], [-6.199, -1.814, 10.423], [-1.539, 0.884, 10.405], [-4.633, 0.878, 10.408], [-6.224, -10.752, 11.634], [-9.306, -10.758, 11.634], [-4.698, -8.055, 11.65], [-7.792, -8.06, 11.64], [-3.124, -5.374, 11.657], [-6.245, -5.366, 11.658], [-1.516, -2.705, 11.656], [-4.643, -2.696, 11.656], [0.024, -0.015, 11.642], [-3.066, -0.019, 11.651], [-9.335, -8.966, 12.91], [-7.746, -11.652, 12.907], [-7.832, -6.27, 12.916], [-6.265, -8.965, 12.915], [-6.218, -3.56, 12.919], [-4.714, -6.252, 12.918], [-4.588, -0.898, 12.919], [-3.07, -3.572, 12.911], [-3.058, 1.784, 12.911], [-1.484, -0.904, 12.916], [-13.116, -7.562, 15.336], [-10.215, -7.621, 15.342], [-12.006, -4.974, 15.363], [-14.26, -10.131, 15.351], [-11.37, -10.184, 15.341], [-15.264, -12.795, 15.346], [-12.454, -12.788, 15.361], [-16.203, -15.61, 15.34], [-18.066, -12.852, 15.336], [-16.971, -18.418, 15.397], [-18.915, -15.699, 15.389], [-14.047, -6.22, 17.668], [-11.196, -6.222, 17.672], [-8.344, -6.216, 17.689], [-15.1, -8.878, 17.674], [-12.244, -8.892, 17.67], [-16.134, -11.552, 17.702], [-13.3, -11.554, 17.685], [-17.049, -14.243, 17.728], [-14.281, -14.238, 17.716], [-17.928, -16.954, 17.721], [-15.15, -16.943, 17.742], [-13.145, -7.538, 20.03], [-10.324, -7.538, 20.03], [-12.158, -4.851, 20.03], [-14.132, -10.226, 20.03], [-11.312, -10.226, 20.03], [-15.12, -12.913, 20.03], [-12.299, -12.913, 20.03], [-16.107, -15.6, 20.03], [-17.94, -12.913, 20.03], [-17.094, -18.287, 20.03], [-18.928, -15.6, 20.03], [-14.062, -6.195, 22.36], [-11.241, -6.195, 22.36], [-8.42, -6.195, 22.36], [-15.049, -8.882, 22.36], [-12.228, -8.882, 22.36], [-16.036, -11.569, 22.36], [-13.216, -11.569, 22.36], [-17.024, -14.256, 22.36], [-14.203, -14.256, 22.36], [-18.011, -16.943, 22.36], [-15.19, -16.943, 22.36]]}, "work_of_adhesion_is_capped": "The calculated work to part is larger than the metal's own work of cohesion, so the work of adhesion is the latter. The work to part is the interface's, and a margin of under about 0.1 J/m² doesn't settle which would break first.", "run_times": ["search of a film's placings with PET-MAD (104 atoms): 42 s on 16 vCPUs (AMD EPYC).", "r²SCAN+rVV10 relaxation of a slab, 5 runs (44 to 104 atoms): 44 to 162 s each on 16 vCPUs (AMD EPYC)."]}